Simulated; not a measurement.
{"formula": "Sc4TiCu5", "space_group": "P4/mmm", "property": "a calculation that gave no result", "of": {"calculation": "magnetocrystalline anisotropy", "settings": {"functional": "r2SCAN", "self-consistent": false}}, "method": {"name": "magnetocrystalline anisotropy, for the crystal as relaxed in r²SCAN", "program": "dft"}, "notes": ["The remaining notes are on the crystal's structure and ground state.", "r²SCAN can give a metal moments that are too large, or that the real one lacks, and can choose the wrong order."], "caution": "The crystal's structure or ground state is in some doubt; see the notes after the results.", "structure": {"cell": {"a": 3.204, "c": 15.989}, "sites": [["Sc", "2g", 0, 0, 0.1928], ["Sc", "2g", 0, 0, 0.3977], ["Ti", "1a", 0, 0, 0], ["Cu", "1d", 0.5, 0.5, 0.5], ["Cu", "2h", 0.5, 0.5, 0.0881], ["Cu", "2h", 0.5, 0.5, 0.2959]], "relaxed_in": "r²SCAN", "starting_structure": "a calculated one from the Alexandria database"}, "ground_state": {"method": "r²SCAN", "program": "dft", "energy_above_hull_meV_per_atom": 24, "magnetic_order": "ferromagnetic", "kind_of_order_is_decided_in_this_method": false}, "notes_on_the_results": {"notes": ["The anisotropy is not settled, since the spins' response to spin–orbit coupling could not be solved.", "The remaining notes are on the crystal's structure and ground state.", "The magnetic order is undecided, since the lowest states are too close to rank with confidence."]}, "run_times": {"this_calculation": ["r²SCAN single point with force-theorem magnetic anisotropy, stopped by an error (10 atoms, 288 k-points, spin-polarised): 40 s on 16 vCPUs (AMD EPYC)."]}}